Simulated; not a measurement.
{"formula": "ScPt2Au", "space_group": "P4/mmm", "property": "relaxed structure and formation energy", "method": {"name": "r²SCAN", "program": "our DFT code", "known_error": "On alloys and other crystals with few anions or none in our tests, it missed measured formation enthalpies by 0.05 eV per atom and volumes by 1.5% on average. Its competing phases and elements may have used any of our builds. Put on one zero, their energies agreed within 0.13 meV per atom in nine of ten, but about one magnetic run in fifty ended in another state."}, "notes": ["A learned potential took the relaxation's first steps, and DFT finished it. No distortion of lower symmetry was looked for, except any that an order of spins or orbitals brings, so the crystal may be unstable against one.", "The values with spin–orbit coupling rest on a further run, with no atom moved. All the others leave it out. In our tests on six compounds, our DFT code and VASP differed by 0.01 eV per atom on average in the coupling's effect on the formation energy.", "The hull is built from a list of measured and predicted phases of these elements, in the same method. Most of those were relaxed by a learned potential and then loosely by DFT, which in a few left the potential's cell as it was.", "In our tests the cohesive energies of 22 transition metals missed by 0.4 eV per atom on average, and a compound carries its elements' errors in proportion.", "The states at the Fermi level are averaged over about 0.1 eV.", "The formation energy is relative to hcp Sc (ferromagnetic in r²SCAN, unlike the real metal; the moments lower that metal by about 40 meV per Sc atom), fcc Pt and fcc Au.", "Our list of phases has no other structure of this formula, so none was compared."], "structure": {"cell": {"a": 4.083, "c": 3.912}, "sites": [["Sc", "1a", 0, 0, 0], ["Pt", "2e", 0, 0.5, 0.5], ["Au", "1c", 0.5, 0.5, 0]], "relaxed_in": "r²SCAN", "before_relaxation": {"source": "a calculated one from the Alexandria database", "space_group": "P4/mmm", "cell": {"a": 4.124, "c": 3.928}, "sites": [["Sc", "1a", 0, 0, 0], ["Pt", "2e", 0, 0.5, 0.5], ["Au", "1c", 0.5, 0.5, 0]]}}, "values": {"formation_energy_eV_per_atom": -0.983, "energy_above_hull_meV_per_atom": 6, "cohesive_energy_eV_per_atom": 5.69, "band_gap_eV": 0.0, "states_at_fermi_level_per_eV_per_atom": 0.08, "unenhanced_sommerfeld_coefficient_mJ_per_K2_per_mol_of_atoms": 0.18, "density_g_per_cm3": 16.09, "volume_Å3_per_atom": 16.31, "magnetic_order": "none", "formation_energy_with_spin_orbit_eV_per_atom": -0.971, "band_gap_with_spin_orbit_eV": 0.0, "states_at_fermi_level_with_spin_orbit_per_eV_per_atom": 0.08, "dimensions_of_bonding": 3, "is_polar": false, "nearest_neighbours_Å": {"Pt–Au": 2.83, "Sc–Pt": 2.83}, "neighbours": {"Sc": "8 Pt at 2.83 Å and 4 Au at 2.89 Å [cuboctahedron]", "Pt": "4 Sc at 2.83 Å, 4 Au at 2.83 Å and 4 Pt at 2.89 Å [cuboctahedron]", "Au": "8 Pt at 2.83 Å and 4 Sc at 2.89 Å [cuboctahedron]"}, "shortest_distances_of_other_pairs_Å": {"Sc–Sc": 3.91, "Au–Au": 3.91}, "lowest_mixture_of_other_formulas": [{"formula": "Sc2Pt5Au", "space_group": "Pbam", "share_of_atoms": 0.8, "formation_energy_eV_per_atom": -1.063, "structure_is_by_analogy": true}, {"formula": "ScAu4", "space_group": "I4/m", "share_of_atoms": 0.125, "formation_energy_eV_per_atom": -0.582, "structure_is_from": "the Materials Project"}, {"formula": "ScAu2", "space_group": "I4/mmm", "share_of_atoms": 0.075, "formation_energy_eV_per_atom": -0.874, "structure_is_from": "the Materials Project"}], "energy_above_that_mixture_meV_per_atom": 6}, "notes_on_the_results": {"notes": ["The relaxed crystal is itself among the listed phases, one from Alexandria.", "No lower state came from starting with parallel spins.", "Its electrons could fill whole bands, but these overlap the next by at least 1.92 eV."]}, "run_times": {"relaxation_and_ground_state": ["The learned potential PET-MAD, first guess at the structure, which DFT may not use (4 atoms): 12 s on 4 vCPUs (AMD EPYC).", "Our DFT code, r²SCAN single point, 4 runs (4 atoms): from 5 s (490 k-points, light settings) to 8 s (490 k-points, spin-polarised, light settings) on 4 vCPUs (AMD EPYC), summing to 28 s.", "Our DFT code, r²SCAN relaxation (4 atoms, 588 k-points, 5 steps): 11 s on 4 vCPUs (AMD EPYC).", "Our DFT code, r²SCAN relaxation (4 atoms, 3,168 k-points, 6 steps): 16 s on 16 vCPUs (AMD EPYC).", "Our DFT code, r²SCAN single point with band energies (4 atoms, 640 k-points, bands at 307 k-points): 10 s on 4 vCPUs (AMD EPYC).", "Our DFT code, r²SCAN single point with density of states (4 atoms, 2,000 k-points): 15 s on 4 vCPUs (AMD EPYC).", "Our DFT code, r²SCAN+SOC single point with density of states (4 atoms, 2,000 k-points): 15 s on 16 vCPUs (AMD EPYC).", "Together these used 13 vCPU-minutes."]}}